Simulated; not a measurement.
{"formula": "K5Na3I8", "space_group": "R-3m", "property": "orbital make-up of the electronic states", "method": {"name": "r²SCAN+rVV10, with Löwdin's projections of the states", "program": "our DFT code", "known_error": "In our tests on 61 crystals, our DFT code and VASP agreed within 0.05 eV on a centre and 1 point on a share nine times in ten, but another choice of orbitals often changes a share by 10 to 60% of itself, and typically moves a centre by 0.1 eV, or by 0.3 for an early metal's d and 0.7 for a metal's p."}, "notes": ["Our DFT code projects the states on free atoms' orbitals, made orthogonal by Löwdin's method, and our own script averages over energy, so counts and shares are approximate.", "A shell's centre is the mean energy of the middle 80% of its filled states, over all its element's atoms, and its marks are the means around their 10% and 90% points. Its count includes its share of the bonds, so a formally empty shell has one too.", "Energies are from the valence-band top, and states are counted down to −17 eV. A shell may have gaps between its marks, so its centre is a mean and needn't be a level. Weight in a distant band can pull a mark far out, and the centre too.", "The shares of the highest filled and the lowest empty state are means over any states that are degenerate with them. Those within 0.3 eV can differ, since a flatter band nearby can outweigh that state.", "These states are calculated without spin–orbit coupling, which would split I 5p.", "The remaining notes are on the crystal's structure and ground state.", "The gap of a halide in r²SCAN+rVV10 is typically 25 to 35% too narrow, by our tests.", "With spin–orbit coupling a gap in r²SCAN+rVV10 is usually too narrow, so it needn't be nearer the real one than the gap without."], "caution": "Some of these results are doubtful; see the notes after them.", "values": {"filled_shells": {"K 3p": {"electrons_per_atom": 6.0, "centre_eV": -12.33, "lower_mark_eV": -12.5, "upper_mark_eV": -12.1}, "I 5p": {"electrons_per_atom": 5.7, "centre_eV": -0.71, "lower_mark_eV": -1.4, "upper_mark_eV": -0.2}}, "shares_within_0.3_eV_of_the_valence_band_top_percent": {"I 5p": 99, "the rest": 1}, "shares_within_0.3_eV_of_the_conduction_band_bottom_percent": {"I 5p": 3, "the rest": 97}, "shares_of_the_highest_filled_state_percent": {"I 5p": 99, "the rest": 1}, "shares_of_the_lowest_empty_state_percent": {"the rest": 100}}, "structure": {"cell": {"a": 9.572, "c": 23.625}, "sites": [["K", "3a", 0, 0, 0], ["K", "3b", 0, 0, 0.5], ["K", "9d", 0.5, 0, 0.5], ["Na", "9e", 0.5, 0, 0], ["I", "6c", 0, 0, 0.2578], ["I", "18h", 0.1611, 0.8389, 0.5889]], "relaxed_in": "r²SCAN+rVV10", "starting_structure": "a calculated one from the Alexandria database"}, "ground_state": {"method": "r²SCAN+rVV10", "program": "our DFT code", "energy_above_hull_meV_per_atom": 13, "magnetic_order": "none"}, "notes_on_the_results": {"notes": ["The highest energy at which K 3p holds most of the states is −12.11 eV, and the next band begins 1.05 eV above that.", "The rest of the states lies in shells that aren't named, such as most elements' outer s, or in no orbital, as between the atoms. At the conduction-band bottom it is so large that the named shells are a poor description. Most metals' empty p shells aren't projected on, so their neighbours' counts and shares take in part of that weight."]}, "run_times": {"this_property": ["Our DFT code, r²SCAN+rVV10 single point with density of states (16 atoms, 4×4×4 k-mesh, 7×7×7 k-mesh for the density of states): 43 s on 16 vCPUs (Intel Xeon)."]}}